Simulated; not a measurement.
{"formula": "NaSrTbCl6", "space_group": "P-31c", "property": "Bader charges", "method": {"name": "r²SCAN+rVV10, with Bader's analysis of the density", "program": "our DFT code", "known_error": "In our tests on ten compounds of lanthanides with 4f in the core, our DFT code's charge on the lanthanide was 0.03 to 0.08 e higher than VASP's, and no other element's differed by more."}, "notes": ["A Bader charge is not an oxidation state: in a salt it's usually smaller, and in an alloy it also counts how the atoms share the space.", "Our own script averages the atoms' charges, and gives any maximum of the density on a bond between two like atoms of a non-metal or metalloid to those atoms.", "The remaining notes are on the crystal's structure and ground state.", "Tb is calculated as trivalent, with its 4f electrons held in the core, so their moment and levels are left out. Its PAW file is pslibrary's, regenerated with an added f projector that was set by agreement with VASP.", "The gap in r²SCAN+rVV10 is usually too narrow, but the 4f levels that are left out, above all Pr's and Tb's, can really lie inside a wide gap, and make the real one narrower still."], "values": {"mean_charges_e": {"Na": 0.88, "Sr": 1.66, "Tb": 2.14, "Cl": -0.78}, "mean_basin_volumes_Å3": {"Na": 8.9, "Sr": 19.2, "Tb": 15.5, "Cl": 34.9}}, "structure": {"cell": {"a": 6.893, "c": 12.424}, "sites": [["Na", "2c", "1/3", "2/3", 0.25], ["Sr", "2b", 0, 0, 0], ["Tb", "2d", "2/3", "1/3", 0.25], ["Cl", "12i", 0.0114, 0.3555, 0.6291]], "relaxed_in": "r²SCAN+rVV10", "starting_structure": "a calculated one from the Alexandria database"}, "ground_state": {"method": "r²SCAN+rVV10", "program": "our DFT code", "energy_above_hull_meV_per_atom": 30, "magnetic_order_without_4f_moments": "none"}, "run_times": {"this_property": ["Our DFT code, r²SCAN+rVV10 single point with Bader charges (18 atoms, 75 k-points): 52 s on 4 vCPUs (Intel Xeon)."]}}